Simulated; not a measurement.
{"property": "how strain changes a hop's barrier", "host": "fluorite-type CoSi2", "formula": "CoSi2", "defect": "Ag on a site of Co paired with a vacancy of Co", "symbol": "Ag_Co–v_Co", "method": "Plane-wave PAW DFT, in a supercell of 96 sites with 5×5×5 k-points, Methfessel–Paxton smearing of 0.2 eV and the defect's own symmetry, at 0 K and without vibrations, dispersion or spin–orbit coupling. The starts are the lowest form and the highest saddle of the lowest path for long-range travel that a search with elastic bands had found in r²SCAN, without strain and with an older build. That path keeps the vacancy within 5.2 Å of the guest. PBEsol relaxed the atoms to 0.005 eV/Å without strain, and to 0.01 at each strain of the series. The saddle, to twice those forces, came from a minimum-mode search on 2×2×2 k-points that tested its curvature and order once but not its ends, and was mostly followed by relaxations across that mode and our own Newton steps along it. r²SCAN and RPBE each moved the atoms again, without strain. Each method has its own lattice and elastic constants, and its cutoff's middle is 390 eV in PBEsol, 570 eV in r²SCAN and 390 eV in RPBE. Each relaxed cell was searched for lower electronic states of that symmetry. A strained one starts from the unstrained structure and magnetic order, so another form may come lower under strain. Dipoles come from the stress less the perfect supercell's, averaged over the defect's own symmetry.", "known_error": "This kind missed its check against measurements. The main methods missed five measured migration volumes, all small and four of them in metals, by 93% of their mean size on average, and one in its sign. PBEsol came within 15% on average of ten activation volumes of diffusion in Cu, Ag, Au and Al, but those are mostly the vacancy's formation. Five interstitials' anisotropies at rest in bcc metals came within 4% on average, though four were measured only as one range. No compound or saddle's anisotropy was checked. The k-mesh suits the barrier and the migration volume, in which its error mostly cancels, but is coarse for each state's own relaxation volume and dipole. ", "definitions": "Strain and stress are positive in tension. The conventional cell's a lies along x and its b in the plane of x and y, and tensors are listed as xx, yy, zz, yz, xz and xy. The elastic dipole is minus the formation energy's slope in the strain, with the atoms' chemical potentials fixed. The relaxation volume is that energy's slope in the pressure, where 1 Å³ is 6.24 meV/GPa. It's the crystal's change of volume at a fixed number of sites. An atom's listed neighbours are only its nearest, and may leave out bonds that are over about a tenth longer. So these volumes and the series leave out the new site that a vacancy's atom may take elsewhere, which its formation volume and enthalpy would include. The barrier is the saddle's energy over the lowest form's, which needn't lie beside it, and leaves out the defect's formation. The migration dipole is the saddle's less the mean over the lowest form's orientations, and a positive migration volume means that pressure raises the barrier. Under biaxial strain the crystal is a film on the named plane with a free face, and under uniaxial stress a bar along the named direction with free sides, both by linear elasticity. Slopes are for the printed orientation under each equivalent plane or direction. The series takes at each sign the one that lowers the energy most, as if the defect could turn, and does so for the form and the saddle separately, so it gives the easiest copy of this hop, which needn't be enough for long-range travel. The barrier's slopes hold only while a strain splits the lowest form's orientations by less than kT.", "notes": [], "host_crystal": {"space_group": "Fm-3m", "a_b_c_Å": {"PBEsol": [5.312, 5.312, 5.312], "r²SCAN": [5.315, 5.315, 5.315], "RPBE": [5.391, 5.391, 5.391]}, "volume_per_atom_Å3": {"PBEsol": 12.49, "r²SCAN": 12.51, "RPBE": 13.05}, "bulk_modulus_GPa": {"PBEsol": 194, "r²SCAN": 197, "RPBE": 171}, "elastic_constants_in_PBEsol_GPa": {"C11": 263, "C12": 160, "C44": 96}}, "lowest_form": {"structure_in_PBEsol": {"point_group_within_0.04_Å": "mm2", "in_words": "One Ag has 8 Si at 2.49 to 2.51 Å, and lies on a site of Co, which in the perfect crystal has 8 neighbours at a mean 2.30 Å. A site of Co, which in the perfect crystal has 8 neighbours at a mean 2.30 Å, is empty, with 2 Si at 2.04 Å and 6 Si at 2.26 to 2.31 Å from its middle. The host's other largest moves are Si by 0.31 Å and Si by 0.31 Å.", "nearest_atoms_Å": ["Ag 1.31 -1.31 0.00", "Si -0.20 0.20 -1.29", "Si -0.20 0.20 1.29", "Si -2.61 2.61 1.31", "Si -2.61 2.61 -1.31", "Si -2.67 0.01 1.33", "Si -0.01 2.67 1.33", "Si -0.01 2.67 -1.33", "Si -2.67 0.01 -1.33", "Si 2.80 0.09 1.43", "Si -0.09 -2.80 -1.43", "Si 2.80 0.09 -1.43", "Si -0.09 -2.80 1.43", "Si 2.77 -2.77 1.43", "Si 2.77 -2.77 -1.43"]}, "Bader_charges_and_volumes_in_PBEsol": "Ag -0.93 e and 18.2 Å³; the perfect host's Co -1.17 e and 13.5 Å³; the perfect host's Si +0.58 e and 12.0 Å³", "elastic_dipole_eV": {"PBEsol": [8.7, 8.7, 5.3, 0.0, 0.0, -0.3], "r²SCAN": [9.7, 9.7, 6.4, 0.0, 0.0, -0.4], "RPBE": [8.7, 8.7, 4.9, 0.0, 0.0, -0.5]}, "relaxation_volume_Å3": {"PBEsol": 6.2, "r²SCAN": 7.0, "RPBE": 7.0}}, "saddle": {"structure_in_PBEsol": {"point_group_within_0.04_Å": "1", "in_words": "One Ag has 8 Si at 2.45 to 2.58 Å and 1 Co at 2.74 Å, and lies 0.18 Å from a site of Co, which in the perfect crystal has 8 neighbours at a mean 2.30 Å. One Co lies between the sites, with 4 Si at 2.15 to 2.29 Å. A site of Co, which in the perfect crystal has 8 neighbours at a mean 2.30 Å, is empty, with 1 Si at 1.70 Å and 7 Si at 2.12 to 2.36 Å from its middle. A site of Co, which in the perfect crystal has 8 neighbours at a mean 2.30 Å, is empty, with 8 Si at 2.25 to 2.56 Å from its middle. The host's other largest moves are Si by 0.62 Å, Si by 0.32 Å and Si by 0.30 Å.", "nearest_atoms_Å": ["Co -1.25 0.61 0.37", "Ag 1.19 0.65 1.61", "Si 0.29 -1.04 -0.02", "Si 2.71 -0.81 0.19", "Si -2.84 -0.84 0.35", "Si 0.09 2.30 0.18", "Si -2.79 2.17 0.33", "Si 2.63 -3.22 -2.28", "Si -0.01 -0.61 -2.28", "Si 0.04 -3.29 -2.29", "Si -2.67 -0.64 -2.27", "Si 2.71 -0.66 -2.34", "Si -2.65 2.05 -2.29", "Si 2.68 -3.32 0.35", "Si 0.04 2.09 -2.33", "Si 0.02 -3.36 0.36", "Si -0.08 -0.73 3.20", "Si -0.07 2.12 3.19", "Si 2.75 -0.71 3.10", "Si 2.75 2.14 0.26"]}, "Bader_charges_and_volumes_in_PBEsol": "Ag -0.83 e and 17.5 Å³; Co -0.61 e and 13.7 Å³", "elastic_dipole_eV": {"PBEsol": [11.3, 16.1, 11.5, -1.2, 1.0, 1.3], "r²SCAN": [12.8, 17.5, 13.6, -1.0, 0.9, 1.3], "RPBE": [11.2, 15.6, 12.1, -0.9, 0.8, 1.2]}, "relaxation_volume_Å3": {"PBEsol": 10.7, "r²SCAN": 11.9, "RPBE": 12.2}}, "hop": {"largest_moves_between_its_ends": "Co by (0.0, 0.0, -2.5) Å", "barrier_eV": {"PBEsol": 2.31, "r²SCAN": 2.43, "RPBE": 2.07}, "migration_dipole_eV": {"PBEsol": [3.7, 8.5, 3.9, -1.2, 1.0, 1.3], "r²SCAN": [4.2, 8.9, 5.0, -1.0, 0.9, 1.3], "RPBE": [3.7, 8.2, 4.7, -0.9, 0.8, 1.2]}, "migration_volume_Å3": {"PBEsol": 4.4, "r²SCAN": 4.9, "RPBE": 5.2}, "slopes_of_the_barrier": {"meV_per_%_of_biaxial_strain": {"(0 0 1)": {"PBEsol": -74, "r²SCAN": -70, "RPBE": -60}, "(0 1 0)": {"PBEsol": 27, "r²SCAN": 15, "RPBE": 18}, "(1 0 0)": {"PBEsol": -79, "r²SCAN": -89, "RPBE": -82}}, "meV_per_%_of_strain_under_uniaxial_stress": {"[1 0 0]": {"PBEsol": 10, "r²SCAN": 11, "RPBE": 12}, "[0 1 0]": {"PBEsol": -56, "r²SCAN": -54, "RPBE": -49}, "[0 0 1]": {"PBEsol": 7, "r²SCAN": -1, "RPBE": -1}}}, "classical_rates_with_an_assumed_prefactor_of_1e13_per_s": {"at_400_°C": {"log10_of_hops_per_s": {"PBEsol": -4.3, "r²SCAN": -5.2, "RPBE": -2.5}, "factor_at_1_GPa_of_pressure": {"PBEsol": 0.62, "r²SCAN": 0.59, "RPBE": 0.57}, "range_of_the_methods_in_decades": 2.7}}}, "agreement_of_the_methods": "Each of the defect's volumes and slopes has 3 methods. Of the 8 that aren't close to zero, they agree on every sign, and their range is a median 13% of the largest size.", "series_in_PBEsol": {"hydrostatic_pressure": {"volume_change_%": [-1.5, 0.0, 1.5], "pressure_GPa": [3.02, 0.0, -2.81], "lowest_form": {"mean_distance_from_Ag_to_its_8_nearest_Si_Å": [2.484, 2.499, 2.515], "mean_distance_from_an_empty_site_of_Co_to_its_neighbours_Å": [2.207, 2.226, 2.245]}, "saddle": {"mean_distance_from_Ag_to_its_8_nearest_Si_Å": [2.5, 2.515, 2.53], "mean_distance_from_an_empty_site_of_Co_to_its_neighbours_less_any_that_has_left_its_site_Å": [2.285, 2.301, 2.319]}, "barrier_eV": [2.393, 2.312, 2.231]}, "biaxial_strain_on_(0 0 1)_unless_another_is_named": {"strain_%": [-2.0, -1.0, 0.0, 1.0, 2.0], "stress_GPa": [-4.57, -2.27, 0.0, 2.28, 4.63], "volume_change_per_unit_strain": 0.78, "lowest_form": {"plane": ["(0 1 0)", "(0 1 0)", null, "(0 0 1)", "(0 0 1)"], "mean_distance_from_Ag_to_its_8_nearest_Si_Å": [2.492, 2.494, 2.499, 2.513, 2.528], "mean_distance_from_an_empty_site_of_Co_to_its_neighbours_Å": [2.201, 2.212, 2.226, 2.228, 2.231]}, "saddle": {"plane": ["(0 1 0)", "(0 1 0)", null, "(1 0 0)", "(1 0 0)"], "mean_distance_from_Ag_to_its_8_nearest_Si_Å": [2.502, 2.508, 2.515, 2.528, 2.543], "mean_distance_from_an_empty_site_of_Co_to_its_neighbours_less_any_that_has_left_its_site_Å": [2.288, 2.295, 2.301, 2.309, 2.317]}, "barrier_eV": [2.372, 2.326, 2.312, 2.297, 2.3]}, "uniaxial_stress_along_[1 0 0]_unless_another_is_named": {"strain_%": [-1.0, 0.0, 1.0], "stress_GPa": [-1.47, 0.0, 1.36], "volume_change_per_unit_strain": 0.24, "lowest_form": {"direction": ["[0 0 1]", null, "[1 0 0]"], "mean_distance_from_Ag_to_its_8_nearest_Si_Å": [2.5, 2.499, 2.503], "mean_distance_from_an_empty_site_of_Co_to_its_neighbours_Å": [2.218, 2.226, 2.226]}, "saddle": {"direction": ["[1 0 0]", null, "[0 1 0]"], "mean_distance_from_Ag_to_its_8_nearest_Si_Å": [2.516, 2.515, 2.518], "mean_distance_from_an_empty_site_of_Co_to_its_neighbours_less_any_that_has_left_its_site_Å": [2.298, 2.301, 2.306]}, "barrier_eV": [2.34, 2.312, 2.279]}}, "run_times": ["PBEsol relaxation and search for lower states of the perfect supercell, in the DFT code (96 atoms): 67 s on 16 vCPUs (AMD EPYC).", "PBEsol relaxation and search for lower states, in the DFT code (95 atoms): 310 s on 16 vCPUs (Intel Xeon).", "PBEsol relaxations and searches for lower states under strain of the perfect supercell, in the DFT code, 7 runs (96 atoms): 113 to 405 s each on 16 vCPUs (AMD EPYC).", "PBEsol relaxations and searches for lower states under strain, in the DFT code, 3 runs (95 atoms): 470 to 1,503 s each on 16 vCPUs (AMD EPYC, Intel Xeon).", "PBEsol saddle search, in the DFT code (95 atoms): 180 s on 16 vCPUs (AMD EPYC).", "PBEsol saddle search and search for lower states, in the DFT code, in which at least one calculation stopped for want of memory (95 atoms): 510 s on 16 vCPUs (Intel Xeon).", "PBEsol saddle search and search for lower states, in the DFT code (95 atoms): 347 s on 32 vCPUs (AMD EPYC).", "PBEsol saddle searches and searches for lower states under strain, in the DFT code, in which at least one calculation stopped for want of memory, 3 runs (95 atoms): 308 to 612 s each on 16 vCPUs (AMD EPYC, Intel Xeon).", "PBEsol saddle searches and searches for lower states under strain, in the DFT code, 3 runs (95 atoms): 1,405 to 1,674 s each on 32 vCPUs (Intel Xeon).", "r²SCAN relaxation and search for lower states of the perfect supercell, in the DFT code (96 atoms): 124 s on 16 vCPUs (AMD EPYC).", "r²SCAN relaxation and search for lower states, in the DFT code (95 atoms): 1,301 s on 16 vCPUs (Intel Xeon).", "r²SCAN saddle search and search for lower states, in the DFT code, in which at least one calculation stopped for want of memory (95 atoms): 712 s on 16 vCPUs (Intel Xeon).", "r²SCAN saddle search and search for lower states, in the DFT code, in which at least one calculation stopped for want of memory (95 atoms): 941 s on 32 vCPUs (AMD EPYC).", "r²SCAN saddle search and search for lower states, in the DFT code (95 atoms): 1,015 s on 32 vCPUs (AMD EPYC).", "RPBE relaxation and search for lower states of the perfect supercell, in the DFT code (96 atoms): 47 s on 16 vCPUs (AMD EPYC).", "RPBE relaxation and search for lower states, in the DFT code (95 atoms): 236 s on 16 vCPUs (AMD EPYC).", "RPBE saddle search and search for lower states, in the DFT code, in which at least one calculation stopped for want of memory (95 atoms): 354 s on 16 vCPUs (AMD EPYC).", "RPBE saddle search and search for lower states, in the DFT code (95 atoms): 509 s on 32 vCPUs (Intel Xeon)."]}